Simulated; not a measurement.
{"formula": "AlN", "space_group": "P6_3mc", "property": "the elastic constants, and the bulk, shear and Young's moduli, in a hybrid", "method": {"name": "small strains in a hybrid, starting from the crystal as relaxed in r²SCAN0", "program": "dft", "run_in": "r²SCAN0", "as_run": ["The DFT code strained the relaxed crystal in r²SCAN0. Its stresses are corrected for a coarse k-mesh by runs of r²SCAN."], "in_general": "The crystal is strained slightly along each independent direction, in the hybrid that relaxed it and its own magnetic order. Each cell's atoms are relaxed on a coarse k-mesh, and r²SCAN's change of stress on a fine one corrects for that, except in a magnetic or correlated insulator, or where a strain nearly closes r²SCAN's gap. The moduli are Hill's means at 0 K. The DFT code relaxes the crystal and each strained cell's atoms, and gives the stresses. Our own scripts combine them and fit the constants."}, "notes": ["The DFT code strained the relaxed crystal in r²SCAN0. Its stresses are corrected for a coarse k-mesh by runs of r²SCAN."], "values": {"bulk_modulus_in_GPa": 222, "shear_modulus_in_GPa": 139, "Young's_modulus_in_GPa": 345}, "structure": {"cell": {"a": 3.092, "c": 4.947}, "sites": [["Al", "2b", "1/3", "2/3", 0], ["N", "2b", "1/3", "2/3", 0.3821]], "relaxed_in": "r²SCAN0", "starting_structure": "a measured one from the Crystallography Open Database"}, "notes_on_the_results": {"notes": ["Elastic constants in GPa (atoms relaxed under strains of about 1%, x along a and y in the plane of a and b): C₁₁ = 429, C₁₂ = 147, C₁₃ = 113, C₃₃ = 400, C₄₄ = 130.", "A polycrystal, by Hill's mean: bulk modulus 222 GPa, shear modulus 139 GPa, Young's modulus 345 GPa, Poisson's ratio 0.24.", "Held at the hybrid's lattice and not its own, and with its atoms relaxed, r²SCAN gives a bulk modulus of 223 GPa and a shear modulus of 133 GPa."]}, "run_times": {"this_calculation": ["r²SCAN relaxation in a fixed cell for the elastic constants, 5 runs (4 atoms, 600 k-points): from 3 s (2 steps) to 13 s (4 steps) on 4 vCPUs (AMD EPYC), summing to 40 s.", "r²SCAN0 relaxation in a fixed cell for the elastic constants, 4 runs (4 atoms, 100 k-points): from 6 s (1 step) to 16 s (3 steps) on 16 vCPUs (AMD EPYC), summing to 44 s.", "r²SCAN single point for the elastic constants, 8 runs (4 atoms): from 1 s (100 k-points) to 2 s (600 k-points) on 4 vCPUs (AMD EPYC), summing to 10 s.", "Together these used 15 vCPU-minutes."]}}